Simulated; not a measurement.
{"formula": "CaSiN2", "space_group": "Pbca", "property": "relaxed structure and ground state", "method": {"name": "OFR2", "program": "VASP 6.6.1", "in_general": "The crystal is relaxed with density functional theory in VASP, a plane-wave PAW code, using OFR2, a meta-GGA functional that takes the density's Laplacian in place of the orbitals' kinetic energy, with spin. DFT starts from a learned potential's guess (PET-MAD or PET-OMat) where that lies near the starting structure, and from the starting structure too where the guess goes far. A few collinear magnetic orders are tried wherever a moment survives, and the relaxation keeps the starting symmetry unless such an order lowers it. All this is at 0 K, for perfectly ordered crystals, without zero-point energy, spin–orbit coupling, a Hubbard U or long-range dispersion forces. VASP gives the energies, forces and stresses, and our own optimiser moves the atoms and the cell, with the stress corrected for the finite cutoff. In our tests 14 of 17 magnets with up to four atoms gave a result, for 4 to 38 core-hours each, and most larger ones hadn't after three hours on 16 CPUs. Its stress missed its energy's slope by enough to move the volumes of elemental H, Mn and Fe by 4 to 5%, and its forces on Zr were noisy by up to 0.08 eV/Å. Two elements that it doesn't take here converged in it to energies that seem too low by over 0.1 eV per atom, and a compound could do the same.", "caveats": ["In our tests this functional took one or more elements, which it isn't run on, to energies that seem too low by over 0.1 eV per atom. A compound could do the same."]}, "structure": {"cell": {"a": 5.106, "b": 10.159, "c": 14.824}, "sites": [["Ca", "8c", 0.1502, 0.2252, 0.1876], ["Ca", "8c", 0.2403, 0.5094, 0.5652], ["Si", "8c", 0.1809, 0.2298, 0.4373], ["Si", "8c", 0.2261, 0.5168, 0.812], ["N", "8c", 0.0989, 0.524, 0.2145], ["N", "8c", 0.155, 0.7236, 0.0368], ["N", "8c", 0.1957, 0.5714, 0.4102], ["N", "8c", 0.2212, 0.182, 0.8368]], "relaxed_in": "OFR2", "starting_structure": "a measured one from the Crystallography Open Database", "before_relaxation": {"space_group": "Pbca", "cell": {"a": 5.123, "b": 10.207, "c": 14.823}, "sites": [["Ca", "8c", 0.1538, 0.2259, 0.1876], ["Ca", "8c", 0.2414, 0.5097, 0.565], ["Si", "8c", 0.1828, 0.23, 0.4372], ["Si", "8c", 0.2265, 0.5166, 0.8121], ["N", "8c", 0.0949, 0.5226, 0.2155], ["N", "8c", 0.1495, 0.7239, 0.0354], ["N", "8c", 0.1972, 0.5732, 0.409], ["N", "8c", 0.2238, 0.1798, 0.8382]]}}, "values": {"volume_Å3_per_atom": 12.01, "density_g_per_cm3": 3.32, "formation_energy_eV_per_atom": -1.32, "band_gap_eV": 3.68, "least_direct_gap_eV": 3.68, "magnetic_order": "none"}, "measured": ["Measured at 150 K: a = 5.123 Å, b = 10.207 Å and c = 14.823 Å (Gál et al., Inorganic Chemistry, 2004; COD 4311197). The relaxed volume is 0.8% smaller. In the measured cell, the relaxed fractional coordinates put every atom within 0.04 Å of its measured place."], "notes_on_the_results": {"notes": ["Relaxed CaSiN₂: space group Pbca, 64 atoms in the primitive cell, 12.01 Å³ per atom, 3.32 g/cm³", "Neighbours: Ca1 has 8 N (4 at 2.41 to 2.45 and 4 at 2.77 to 3.09 Å), 2 Si at 3.03 and 3.10 Å and 1 Ca at 3.03 Å. Ca2 has 6 N (4 at 2.39 to 2.46 and 2 at 2.78 to 3.02 Å), 1 Si at 2.96 Å and 1 Ca at 3.03 Å [1 more N at 3.28 Å]. Si1 and Si2 have 4 N at 1.74 to 1.77 Å [SiN₄ tetrahedron, angles 103 to 121°]. N1 and N3 have 2 Si at 1.75 to 1.77 Å (125 to 128° apart) and 4 Ca (2 at 2.39 to 2.45 and 2 at 2.77 to 3.07 Å). N2 and N4 have 2 Si at 1.74 to 1.76 Å (130 to 134° apart) and 3 Ca (2 at 2.41 to 2.46 and 1 at 2.78 to 3.09 Å). The shortest Si–Si distance is 3.13 Å.", "Formation energy: −1.320 eV per atom, from fcc Ca (space group Fm-3m), Si (space group Fd-3m) and N₂ molecules.", "Magnetism: no moments survive from a start with parallel spins.", "Band gap (OFR2): 3.68 eV, direct, at Γ. The valence bands are as high at a point near k = (0.17, 0, 0), to within 0.01 eV. Here k is in the reciprocal axes of the conventional cell."]}, "run_times": {"this_calculation": ["The learned potential PET-MAD, first guess at the structure, which DFT may not use (64 atoms): 13 s on 4 vCPUs (Intel Xeon).", "VASP, OFR2 single point, 2 runs (64 atoms): 11 min (6 k-points, spin-polarised, light settings) and 22 min (30 k-points) on 16 vCPUs (AMD EPYC).", "The learned potential PET-OMat, finite-difference Hessian to precondition DFT's relaxation (64 atoms): 15 s on 4 vCPUs (AMD EPYC).", "VASP, OFR2 relaxation (64 atoms, 6 k-points, 3 steps): 17 min on 16 vCPUs (AMD EPYC).", "VASP, OFR2 single point with band energies (64 atoms, 16 k-points, bands at 48 k-points): 58 min on 16 vCPUs (AMD EPYC).", "Together these used 29 vCPU-hours."]}}